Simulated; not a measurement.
{"property": "capture of carriers at a defect's level", "host": "silicon", "formula": "Si", "space_group": "Fd-3m", "defect": "Sb on a site of Si next to an interstitial Si", "symbol": "Sb_Si–Si_i", "level": "(+3/+2)", "series": ["Capture at the levels of Sb_Si–Si_i in silicon", "Capture at the (+3/+2) level of Sb_Si in silicon, alone and with a neighbouring defect", "Capture at the (+3/+2) level of Si_i in silicon, alone and with a neighbouring defect"], "method": "Every value is calculated by DFT, and not measured, in our plane-wave PAW DFT code. Each is under its method's name: the screened hybrid HSE06; DD-r²SCAN, which is r²SCAN with a share of 1/ε∞ = 0.089 of unscreened exact exchange; the middle-range hybrid HISS; or plain r²SCAN, whose gap is too narrow. The cell has 216 sites, on r²SCAN's lattice, with a shifted 2×2×2 k-mesh and smooth cutoffs centred on 300 eV (HSE06, DD-r²SCAN, HISS and r²SCAN). Each charge's start came from a search of many sites, shapes and spins in r²SCAN and HSE06, on an earlier build. HSE06 relaxed those starts. To find two states that a downhill path joins, one charge's structure is then given the other charge and relaxed. Each method relaxed both states at those spins, and followed each along the line through the minima, with closed shells kept unpolarised. Lower electronic states were searched for at both minima's structures, and not at the other points. The points take a looser SCF tolerance than the default, which moved a test's energy by under 0.2 meV. Where the carrier leaves its orbital on the defect, the difference of the two curves is extended as a straight line. Levels have Kumagai and Oba's correction (Phys. Rev. B 89, 195205), and count from that method's own band edges. Cross-sections follow Alkauskas, Yan and Van de Walle (Phys. Rev. B 90, 075202), on each method's anharmonic curves. All take HSE06's electron–phonon coupling with the bands within 26 meV of the edge, uncorrected for the cell's charge, and a point charge's Sommerfeld factor at HSE06's harmonic mean mass. That analysis is by our own code. There is no spin–orbit coupling, dispersion term, vibrational entropy or narrowing of the gap by vibrations.", "lab_check": {"result": "This kind missed most of the marks that were set before it was compared with measurements. Only its levels passed. The figures are HSE06's, mostly for Si, Ge and GaN, and no gate oxide or silicon nitride was checked.", "levels": "Passed in HSE06 and DD-r²SCAN, and missed in the other two. 55 of 57 were found, and missed by 0.13 eV on average (10% of the gap), and by up to 0.67. DD-r²SCAN's missed by 0.13, HISS's by 0.18 and r²SCAN's by 0.28. Differences within a host missed by 0.14 eV, which is 90% of their mean size, though those over 0.2 eV had the right sign in 93% of pairs. The only three in oxides (Ga₂O₃ and ZnO) were all about 0.4 eV too shallow (34 to 71% of their depth). HSE06's gaps of GaN and AlN are 8% too narrow, and the other hybrids' 5 to 16% too wide. Oxides' gaps may be further off.", "relaxation_energies": "Missed. 20 were too large by 0.17 eV on average (53% of the measured mean), as an offset and not a factor, and the other hybrids' were larger still. In GaN about 0.07 eV of that comes from how the measured ones are defined. Changes within a host were good to 28%, and those over 0.1 eV had the right sign in 96% of pairs. Ten phonon energies were 37% too low, largely as they leave out the ions beyond the cell.", "light": "Missed. All 16 energies were too low, by 0.45 eV on average (17%; DD-r²SCAN's missed by 12% and HISS's by 11%) and by up to 1.3 in ZnO, though changes over 0.2 eV within a host all had the right sign. Ten widths in GaN were within 11% on average, but their order was unreliable.", "cross_sections": "Missed badly. 30 of 44 got a value. The 16 that release under three times their relaxation energy were off by a median factor of 10, and by up to 10⁵. The other 14 were off by a median factor of about 6,000, and by up to 10¹⁰ or more, nearly all too low, as were all 7 at attractive centres.", "barriers": "Missed. The cross-sections' own had a value for only 11, which missed by 0.02 eV on average, or as much as their size. Of the 16 classical barriers on the curves, 8 were under 0.1 eV, and the rest were 0.12 to 2.3 eV. So a high barrier or a small cross-section here doesn't show that the real capture is slow."}, "known_error": "A random sample, of 69 levels of 25 defects, was repeated in HSE06 in a cell about twice as large, at one k-point. In gaps over 2 eV the levels moved by 0.3% of the gap on average, the relaxation energies by 1.5% of their mean and the barriers by 5% of theirs. In narrower gaps those were 1.3%, 7% and 27%, the last mostly in a few cases. Cross-sections typically moved under twofold, but at worst by over 10⁵ (in Ge). By the later, fuller set of those repeats, about one in nine distances between the minima, and one in seven Huang–Rhys factors, moved by 10% or more. Searching 26 crossings in all coordinates changed their barriers by about 20% of their mean, and lowered 5 by over 0.1 eV. In a small cell, VASP's HSE06 repeated 172 sums of the two relaxation energies to 0.3% of their mean in the wider gaps, and to 0.5% in the narrower. In one more it ended in another electronic state, and was 55% higher. A barrier that rests on an extended curve is rough. Searching 61 defects again, with three times the random moves, found a lower state at 7 of their 183 stable charges (4%).", "definitions": "Q is the mass-weighted distance along the straight line from the higher charge's minimum (x = 0) to the lower's (x = 1). A charge's relaxation energy is its energy at the other's structure above its own minimum. Its phonon energy is from the cell's curvature along Q about that minimum, and its Huang–Rhys factor counts the phonons in its relaxation. A barrier on the curves is the least classical energy at which the two states meet, with the carrier at its band's edge. Tunnelling or a crossing off the line can make a real activation energy far lower, and a repulsive centre's field adds to it. Marcus's is (released − λ)²/4λ, for the mean relaxation energy λ, where the two are within twofold. A capture is inverted if it releases more than the final charge's relaxation energy. Light's energies are vertical ones, between the level and that band's edge. They're given where they lie in the gap and both charges keep the carrier on the defect, and don't show that it glows. A width is at half height, for a Gaussian. It takes one vibration along the line for all those in the cell, and so is narrower than they would give wherever soft and stiff ones both take part. A cross-section is for direct capture by many phonons alone, into one final structure, and is the coefficient over √(3kT/m), with the density-of-states mass. It leaves out capture through excited or hydrogen-like states, other vibrations, Auger capture and light, so a real one can be far larger. The carrier is taken to be in its band, though many oxides trap holes by themselves. A host's atom between the sites, with an empty site beside it, has sometimes just swung aside by about 1 Å, with its bonds whole. A small v is a vacancy.", "notes_with_values_in_HSE06_unless_they_name_another_method": ["Some of these results are doubtful; see the notes after them."], "band_gap_eV": {"HSE06": 1.14, "DD-r²SCAN": 1.15, "HISS": 1.42, "r²SCAN": 0.77}, "level_above_valence_band_eV": {"HSE06": 0.29, "DD-r²SCAN": 0.21, "HISS": 0.42, "r²SCAN": 0.03}, "distance_between_the_minima_u½Å": {"HSE06": 2.66, "DD-r²SCAN": 2.84, "HISS": 2.85, "r²SCAN": 2.75}, "longest_move_of_an_atom_Å": {"HSE06": 0.44, "DD-r²SCAN": 0.48, "HISS": 0.48, "r²SCAN": 0.47}, "states": [{"charge": 3, "net_spin_μB": 0, "structure_in_HSE06": "One Sb lies on a 4-fold site of Si, with 5 Si at 2.55 to 3.01 Å. One Si lies between the sites, with 9 Si at 2.42 to 2.81 Å and 1 Sb at 3.01 Å. Those two atoms are 3.01 Å apart.", "relaxation_energy_eV": {"HSE06": 0.32, "DD-r²SCAN": 0.36, "HISS": 0.38, "r²SCAN": 0.34}, "phonon_energy_meV": {"HSE06": 20, "DD-r²SCAN": 20, "HISS": 20, "r²SCAN": 20}, "Huang_Rhys_factor": {"HSE06": 17.0, "DD-r²SCAN": 18.0, "HISS": 19.0, "r²SCAN": 17.0}}, {"charge": 2, "net_spin_μB": 1, "structure_in_HSE06": "One Sb lies on a 4-fold site of Si, with 5 Si at 2.55 to 3.20 Å. One Si lies between the sites, with 7 Si at 2.40 to 2.91 Å. Those two atoms are 3.20 Å apart.", "relaxation_energy_eV": {"HSE06": 0.2, "DD-r²SCAN": 0.23, "HISS": 0.25, "r²SCAN": 0.2}, "phonon_energy_meV": {"HSE06": 20, "DD-r²SCAN": 20, "HISS": 21, "r²SCAN": 19}, "Huang_Rhys_factor": {"HSE06": 10.0, "DD-r²SCAN": 12.0, "HISS": 12.0, "r²SCAN": 10.0}}], "electron_capture": {"reaction": "Sb_Si–Si_i(+3) + e⁻ → Sb_Si–Si_i(+2)", "centre": "attractive", "energy_released_eV": {"HSE06": 0.84, "DD-r²SCAN": 0.94, "HISS": 1.0, "r²SCAN": 0.75}, "barrier_rests_on_an_extended_curve_in": "HSE06, DD-r²SCAN, HISS and r²SCAN", "barrier_on_the_curves_eV": {"HSE06": "0.4 to over 2.5, by where the extension begins", "DD-r²SCAN": "0.7 to over 2.5, by where the extension begins", "HISS": "0.6 to over 2.5, by where the extension begins", "r²SCAN": "0.3 to over 2.5, by where the extension begins"}, "Marcus's_barrier_eV": {"HSE06": 0.32, "DD-r²SCAN": 0.34, "HISS": 0.37, "r²SCAN": 0.22}, "emitted_light_eV": {"HSE06": 0.64, "DD-r²SCAN": 0.7, "HISS": 0.75, "r²SCAN": 0.55}, "absorbed_light_that_frees_the_carrier_eV": {"HISS": 1.38}, "no_cross_section": "The curves give none."}, "hole_capture": {"reaction": "Sb_Si–Si_i(+2) + h⁺ → Sb_Si–Si_i(+3)", "centre": "repulsive", "energy_released_eV": {"HSE06": 0.29, "DD-r²SCAN": 0.21, "HISS": 0.42, "r²SCAN": 0.03}, "barrier_on_the_curves_eV": {"HSE06": 0.0, "DD-r²SCAN": 0.02, "HISS": 0.0, "r²SCAN": 0.06}, "Marcus's_barrier_eV": {"HSE06": 0.0, "DD-r²SCAN": 0.01, "HISS": 0.01, "r²SCAN": 0.05}, "absorbed_light_that_frees_the_carrier_eV": {"HSE06": 0.5, "DD-r²SCAN": 0.44, "HISS": 0.67, "r²SCAN": 0.23}, "doubts_on_the_cross_section": "The coupling was taken at a minimum beyond the stretch over which the curves follow one orbital, so it may be another orbital's.", "direct_multiphonon_cross_section_at_300_K_cm²": {"HSE06": 5.4e-18, "DD-r²SCAN": 2.5e-18, "HISS": 7.2e-18, "r²SCAN": 1.8e-19}, "its_range_among_the_hybrids_in_decades": 0.5, "in_HSE06": {"coupling_eV_per_u½Å": 0.0066, "coupling_taken_at": "Sb_Si–Si_i(+3)", "Sommerfeld_factor_at_300_K": 0.0025, "coefficient_at_300_K_cm³_per_s": 8.4e-11, "cross_section_cm²": {"150 K": 1.2e-18, "450 K": 9.9e-18}, "its_activation_energy_near_300_K_eV": 0.04}}, "agreement_between_methods": {"the_level_lies": {"in the gap's lower half": "HSE06, DD-r²SCAN, HISS and r²SCAN"}, "the_electron's_capture_is": {"inverted": "HSE06, DD-r²SCAN, HISS and r²SCAN"}, "the_hole's_capture_is": {"not inverted": "HSE06, DD-r²SCAN and r²SCAN", "inverted": "HISS"}, "range_of_λ_among_the_hybrids_as_percent_of_its_mean": 18}, "atoms_in_HSE06": {"orbital_that_takes_the_carrier": "By Löwdin's projections at x = 0.5 and one k-point, which can make like atoms differ, it has 28% on Si1 (mostly p), and 9% on the half of the atoms that is furthest from the defect.", "bonds_and_near_distances_that_change_most_Å_from_+3_to_+2": ["Si7–Si1 2.570 → 2.908", "Si11–Si1 2.806 → 2.553", "Si9–Si1 2.803 → 2.553", "Si8–Si1 2.640 → 2.457", "Si6–Si1 2.570 → 2.469", "Si2–Si10 2.430 → 2.375"], "columns": "atom | place at x = 0, in Å from the defect's middle | move to x = 1, in Å | moments at x = 0 and 1, in μB", "nearest_atoms": ["Si1 | 1.50 0.00 0.00 | 0.20 -0.28 -0.28 | 0.00 0.22", "Sb1 | -1.50 0.00 0.00 | 0.04 -0.01 -0.01 | 0.00 0.02", "Si2 | 2.79 -1.45 1.45 | -0.01 0.02 0.08 | 0.00 0.05", "Si3 | 2.79 1.45 -1.45 | -0.01 0.08 0.02 | 0.00 0.05", "Si4 | -2.91 -1.51 1.51 | 0.01 0.02 -0.01 | 0.00 0.01", "Si5 | -2.91 1.51 -1.51 | 0.01 -0.01 0.02 | 0.00 0.01", "Si6 | 0.04 -1.49 -1.49 | -0.06 -0.03 -0.03 | 0.00 0.05", "Si7 | 0.04 1.49 1.49 | 0.06 -0.06 -0.06 | 0.00 0.02", "Si8 | 4.14 0.00 0.00 | -0.01 -0.01 -0.01 | 0.00 0.04", "Si9 | 1.37 -2.80 0.02 | 0.01 0.01 -0.01 | 0.00 0.04", "Si10 | 1.37 -0.02 2.80 | 0.00 0.00 0.01 | 0.00 0.03", "Si11 | 1.37 0.02 -2.80 | 0.01 -0.01 0.01 | 0.00 0.04", "Si12 | 1.37 2.80 -0.02 | 0.00 0.01 0.00 | 0.00 0.03", "Si13 | -1.44 2.80 2.80 | 0.05 -0.05 -0.05 | 0.00 0.01"]}, "curves_in_HSE06": {"columns": "x | Q in u½Å | the cell's energy in eV above its own minimum, of Sb_Si–Si_i(+3) | of Sb_Si–Si_i(+2). Brackets mark a point that the curve leaves out, as one charge's electrons are changing their state there or before it, and a dash one that wasn't obtained.", "points": ["-1.99 | -5.30 | 2.674 | –", "-1.62 | -4.31 | 1.477 | –", "-1.22 | -3.23 | 0.689 | –", "-0.66 | -1.75 | 0.165 | (0.276)", "0.00 | 0.00 | 0.000 | (0.204)", "0.25 | 0.66 | 0.020 | 0.138", "0.50 | 1.33 | 0.080 | 0.070", "0.75 | 1.99 | 0.181 | 0.019", "1.00 | 2.66 | 0.325 | 0.000", "1.68 | 4.46 | 0.952 | 0.184", "2.20 | 5.85 | (1.651) | 0.605", "2.86 | 7.60 | (1.797) | (0.942)", "3.54 | 9.40 | – | (1.523)"]}, "host_crystal": {"primitive_cell_Å": ["0.0000 2.7221 -2.7221", "-2.7221 -2.7221 0.0000", "0.0000 2.7221 2.7221"], "supercell_matrix": [[-3, -6, -3], [-3, 0, 3], [-3, 0, -3]], "nearest_image_Å": 16.3, "means_over_directions_in_HSE06": {"optical_permittivity": 11.22, "static_permittivity": 11.2}, "masses_of_one_band_and_valley_in_HSE06": {"electron": {"density_of_states": 0.32, "harmonic_mean": 0.26}, "hole": {"density_of_states": 0.57, "harmonic_mean": 0.22}}}, "notes_on_the_results": {"notes_with_values_in_HSE06_unless_they_name_another_method": ["This Sb_Si–Si_i(+2) lies 0.04 eV above the lowest that was found at that charge. The level between the two charges' lowest states is at 0.26 eV from the valence band's edge.", "In the search for starts this pair at +3 and +2 lay above its separated parts at every Fermi level, so there it isn't bound, and would last only while they can't move.", "When the lowest Sb_Si–Si_i(+2) was given a hole, it relaxed to a state 0.22 eV above the lowest Sb_Si–Si_i(+3).", "In HSE06, DD-r²SCAN, HISS and r²SCAN the range of the electron's barrier includes an extension from a point at which two orbitals seem to mix, which tends to be too high.", "In HSE06, DD-r²SCAN and r²SCAN the carrier changes its orbital on the defect between the minima. The curves keep to one orbital, so barriers beyond that change are less sure.", "In HISS the curves leave out one or more points at or between the minima, from where the energy or slope breaks from their trend, so barriers beyond that are less sure."]}, "run_times": ["HSE06 relaxation and search for lower electronic states in our DFT code, 4 runs (217 atoms): 25 to 39 s each on one H100.", "HSE06 in our DFT code: both charges' relaxations, the points of both curves, and the searches for lower electronic states (217 atoms): 255 s on one H100.", "HSE06 relaxation of the perfect supercell, and band edges in the primitive cell, in our DFT code (216 atoms): 23 s on one H200.", "HSE06 electron–phonon couplings with the band edges in our DFT code (217 atoms): 226 s on one H100.", "DD-r²SCAN in our DFT code: both charges' relaxations, the points of both curves, and the searches for lower electronic states (217 atoms): 338 s on one H100.", "DD-r²SCAN relaxation of the perfect supercell, and band edges in the primitive cell, in our DFT code (216 atoms): 19 s on one H200.", "HISS in our DFT code: both charges' relaxations, the points of both curves, and the searches for lower electronic states (217 atoms): 276 s on one H100.", "HISS relaxation of the perfect supercell, and band edges in the primitive cell, in our DFT code (216 atoms): 29 s on one H100.", "r²SCAN in our DFT code: both charges' relaxations, the points of both curves, and the searches for lower electronic states (217 atoms): 2,500 s on 32 vCPUs (AMD EPYC 9755).", "r²SCAN relaxation of the perfect supercell, and band edges in the primitive cell, in our DFT code (216 atoms): 36 s on 32 vCPUs (AMD EPYC)."]}